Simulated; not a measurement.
{"formula": "Na2MnGe2Se6", "space_group": "I4/mcm", "property": "the gap and the moments in a hybrid functional", "method": {"name": "a hybrid functional, starting from the crystal as relaxed in r²SCAN+rVV10", "program": "dft", "settings": {"hybrid": "B3LYP"}, "run_in": "B3LYP", "as_run": ["The DFT code calculated the crystal as relaxed in r²SCAN+rVV10, with no atom moved and in its magnetic order, in B3LYP, which has 20% exact exchange at every range, with parameters fitted to molecules."], "in_general": "Bands and any moments are made self-consistent in the hybrid from the ground state's magnetic order, with atoms held and without spin–orbit coupling. The less a crystal screens, the more exact exchange it needs. In our tests against 125 nonmagnetic solids' measured gaps, HSE06 was mostly nearer where PBE0 gave under 5 eV, which averaged 0.5 too wide. PBE0 was nearer above. Beyond 6.5 eV both fell short. The DFT code gives the levels and the moments, and our own scripts find the band edges among them."}, "notes": ["The DFT code calculated the crystal as relaxed in r²SCAN+rVV10, with no atom moved and in its magnetic order, in B3LYP, which has 20% exact exchange at every range, with parameters fitted to molecules."], "structure": {"cell": {"a": 7.745, "c": 18.98}, "sites": [["Na", "8f", 0, 0, 0.1116], ["Mn", "4b", 0, 0.5, 0.25], ["Ge", "8g", 0, 0.5, 0.0848], ["Se", "8h", 0.1639, 0.6639, 0], ["Se", "16l", 0.1712, 0.6712, 0.3411]], "relaxed_in": "r²SCAN+rVV10", "starting_structure": "a measured one from the Crystallography Open Database"}, "values": {"band_gap_by_B3LYP_in_eV": 2.62}, "notes_on_the_results": {"notes": ["Band gap (B3LYP): 2.62 eV, indirect. The least direct gap is 2.66 eV. That is in the zone of the magnetic cell, which is twice as large as the crystal's primitive cell and folds its bands. r²SCAN+rVV10's own gap is 1.57 eV, and its least direct gap is 1.60 eV.", "Moments in B3LYP: Mn 4.33 (4.29 before) μB, with a net moment of 0.00 μB per formula unit."]}, "run_times": {"this_calculation": ["B3LYP single point with band energies (44 atoms, 9 k-points, bands at 2 k-points, spin-polarised): 85 s on 32 vCPUs (AMD EPYC)."]}}